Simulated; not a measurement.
{"formula": "Sr2AuGa5", "space_group": "Cmcm", "property": "optical response and colour of a metal", "method": {"name": "r²SCAN", "program": "dft", "known_error": "In our tests on 21 metals, its reflectance near 633 nm missed the measured one by 4 percentage points in the median, but by 19 to 28 in copper, TiN and AuAl₂, and in an earlier test by 38 in VN."}, "notes": ["The spectrum is that of independent particles, without local fields or spin–orbit coupling. The free electrons' damping isn't calculated, but taken as 0.1 eV. The transitions between bands are smeared by 0.1 eV, and their lifetimes, which would smooth peaks and dips, are left out.", "A reflectance is a flat surface's at normal incidence, and the colour is that of its mirror reflection in daylight. They and ε are means over polarisations. The film is free-standing and has that mean ε, and the sunlight is AM1.5G. The sphere is far smaller than the wavelength, and a value for a range is a mean over photon energy. The dip is the lowest clear local minimum from 390 to 750 nm, and its place is only rough.", "The lowest plasmon is taken as the first energy at which ε₁ rises through zero with an ε₂ under 2, or under 5 if that zero is sharp. The strongest peak of energy loss can lie far higher. Over 8 eV ε₁ often grazes zero, so the plasmon can be many eV wide, and another zero could have counted. Its energy hasn't been tested against measurement."], "values": {"unscreened_plasma_energy_of_free_electrons_eV": 3.46, "least_unscreened_plasma_energy_over_polarisations_eV": 2.64, "polarisation_of_plasmon_and_onset": "along c", "lowest_plasmon_eV": 12.31, "interband_onset_eV": null, "reflectance_percent": {"450 nm": 58, "550 nm": 59, "633 nm": 57, "650 nm": 58}, "permittivity_at_633_nm": {"ε1": -2.1, "ε2": 22}, "dip_in_reflectance": {"wavelength_nm": 490, "reflectance_percent": 56}, "interband_ε2": {"0.5 eV": 76, "0.75 eV": 62, "1 eV": 37, "1.25 eV": 34, "1.5 eV": 28, "2 eV": 22, "3 eV": 15, "5 eV": 4.7}, "plasmonic_quality_−ε1/ε2_at_633_nm": 0.1, "colour_CIELAB": {"L*": 81, "a*": 0, "b*": 0, "C*": 1}, "sunlight_absorbed_by_an_opaque_piece_percent": 38, "daylight_through_a_10_nm_film_percent": 21, "width_of_hyperbolic_range_eV": 0.0, "absorption_of_a_small_sphere_in_water_um2_per_um3": {"400 to 700 nm": 14, "700 to 1350 nm": 4.7}, "mean_interband_ε2_from_800_to_2500_nm": 45}, "structure": {"cell": {"a": 4.424, "b": 17.353, "c": 9.25}, "sites": [["Sr", "4a", 0, 0, 0], ["Sr", "4c", 0, 0.2014, 0.25], ["Au", "4c", 0, 0.5602, 0.25], ["Ga", "4c", 0, 0.4116, 0.25], ["Ga", "8f", 0, 0.187, 0.6085], ["Ga", "8f", 0, 0.352, 0.5168]], "relaxed_in": "r²SCAN", "starting_structure": "a calculated one from the Alexandria database"}, "ground_state": {"method": "r²SCAN", "program": "dft", "energy_above_hull_meV_per_atom": 45, "magnetic_order": "none"}, "notes_on_the_results": {"notes": ["The free electrons' plasma energy is 3.46 eV (3.8 along a, 2.6 along b and 3.8 along c). The plasmon is given for light polarised along c, where the crystal conducts best. That polarisation's ε₁ first rises through zero at 2.07 eV, but with an ε₂ of 19 that is too damped to count as a plasmon. The lowest zero that is sharp, or has little loss, is the plasmon at 12.31 eV.", "For light polarised along c, the ε₂ of the transitions between bands is already over 1 at 0.3 eV, the lowest energy that is looked at, so no onset is given. A clear window, in which it stays under 1 just above the plasmon, is looked for only where the plasmon lies under 5 eV.", "At 633 nm, by axis, ε is 1.0 + 28i along a, −5.3 + 20i along b and −2.2 + 18i along c. Depending on the polarisation, it reflects 59% along a, 59% along b and 55% along c, a contrast of 5 points by the unrounded values.", "The absorption of a small sphere of it in water has no strong, clear peak between 0.5 and 5 eV, but rises to 107 μm² per μm³ by 5 eV. The sphere's plasmon needs ε₁ near −3.5 and a small ε₂.", "From 0.91 eV to 2.00 eV, ε₁ is negative for one polarisation and positive for another, and that is the widest of several such stretches. But to count as hyperbolic it has to be larger in size than ε₂ in both, and no such range is 0.05 eV wide. Within that stretch it comes nearest at 1.16 eV, where ε is 11 + 27i along a, −10 + 44i along b and −12 + 28i along c."]}, "run_times": {"this_property": ["r²SCAN single point with independent-particle optics (16 atoms, 192 k-points, 96-point k-mesh for the optics, 226 bands, k·p interpolation between the k-points): 52 s on 16 vCPUs (AMD EPYC)."]}}